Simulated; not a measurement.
{"formula": "Lu2Sn2O7", "space_group": "Fd-3m", "property": "surface energy and band edges", "of": {"face": "(3 1 1)", "terminations": ["2 O, with 2 Lu (out of Lu3Sn) at 0.28 Å, 2 O at 0.56 Å, O at 0.99 Å, half a plane of O at 1.34 Å and O at 1.44 Å beneath it as cut", "half a plane of O, with LuSn (out of Lu3Sn) at 1.06 Å and O at 1.77 Å beneath it as cut"]}, "method": {"name": "r²SCAN on a slab", "program": "dft"}, "notes": ["The cut isn't flat, but goes round some atoms.", "The cut breaks 15.9 Lu–O (2.23 to 2.45 Å) and 8.0 Sn–O (2.04 Å) bonds per nm², for the two new faces together.", "The slab's two sides differ, so its energy and stress are their means, and any pair of numbers is in the order of the terminations.", "The slab is bare and stoichiometric. A learned potential (PET-OMat) chose its cut.", "The values leave out spin–orbit coupling.", "The remaining notes are on the crystal's structure and ground state.", "The gap in r²SCAN is typically 20 to 30% too narrow, by our tests."], "caution": "Some of these results are doubtful; see the notes after them.", "values": {"mean_surface_energy_J_per_m2": null, "ionisation_energy_eV": null, "electron_affinity_eV": null}, "structure": {"origin_choice": 2, "cell": {"a": 10.3}, "sites": [["Lu", "16c", 0, 0, 0], ["Sn", "16d", 0.5, 0.5, 0.5], ["O", "8a", 0.125, 0.125, 0.125], ["O", "48f", 0.4098, 0.125, 0.125]], "relaxed_in": "r²SCAN", "starting_structure": "a calculated one from the Materials Project", "slab": {"atoms": 132, "thickness_A": 18.6, "surface_cell": {"a": 7.28, "b": 12.62, "gamma": 106.8}}}, "ground_state": {"method": "r²SCAN", "program": "dft", "energy_above_hull_meV_per_atom": 0, "magnetic_order": "none"}, "notes_on_the_results": {"notes": ["As cut, the slab has an electric field inside, from a polar cut or from charge that passes between its sides, and it wasn't relaxed. Another termination of this face needn't have one. Such a field tilts a slab's levels, and makes its energy depend on its thickness. So its figures are unreliable, and none is given as a value."], "on_the_method": {"known_error": "None applies, since it gives no value."}}, "run_times": {"this_property": ["The learned potential PET-OMat, first guess at the structure, which DFT may not use (22 atoms): 11 s on 4 vCPUs (AMD EPYC).", "The learned potential PET-OMat, screening and relaxations of candidate slabs, 5 runs: from 82 s (at most 128 atoms, 1 face) to 6.9 min (at most 128 atoms, 7 faces) on 16 vCPUs, summing to 16 min.", "r²SCAN single point, 25 runs: from 20 s (66 atoms, 6 k-points, cell with vacuum) to 19 min (176 atoms, 32 k-points, cell with vacuum) on 16 vCPUs, summing to 1.9 h.", "r²SCAN single point, 4 runs: from 12 s (22 atoms, 45 k-points) to 29 s (44 atoms, 30 k-points) on 4 vCPUs (AMD EPYC), summing to 80 s.", "r²SCAN single point (132 atoms, 40 k-points, cell with vacuum): 8.0 min on 32 vCPUs (AMD EPYC).", "r²SCAN relaxation in a fixed cell, 6 runs (cell with vacuum): from 42 s (66 atoms, 6 k-points, 6 steps) to 24 min (176 atoms, 15 k-points, 8 steps) on 16 vCPUs (AMD EPYC), summing to 36 min.", "HSE06 single point (22 atoms, 3×3×3 k-mesh): 18 s on 16 vCPUs (Intel Xeon).", "r²SCAN single point with band energies (22 atoms, 3×3×3 k-mesh, bands at 1 k-point): 6 s on 4 vCPUs (AMD EPYC).", "HSE06 single point (110 atoms, 6 k-points, cell with vacuum): 2.9 h on 32 vCPUs (Intel Xeon).", "HSE06 single point (66 atoms, 6 k-points, cell with vacuum): 88 min on 16 vCPUs (AMD EPYC).", "Together these used 163 vCPU-hours.", "These runs were for 7 cuts of its faces together."]}}